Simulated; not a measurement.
{"formula": "Sr4P2O", "space_group": "Cmce", "property": "band gap under pressure", "method": {"name": "r²SCAN+rVV10, from cells of slightly less and more volume with the shape and atoms relaxed, at 0 K", "program": "dft", "known_error": "In our tests of r²SCAN on nine mostly stiff crystals without moments, the gap's dE/d ln V was on average 1.0 eV from the measured one and its dE/dP 7 meV per GPa, though a soft crystal's error per GPa can be many times that."}, "notes": ["The remaining notes are on the crystal's structure and ground state.", "The gap in r²SCAN+rVV10 is typically 20 to 30% too narrow, by our tests."], "values": {"gap_slope_with_pressure_meV_per_GPa": -44.4, "gap_slope_with_log_volume_eV": 2.38, "least_direct_gap_slope_with_log_volume_eV": 2.23, "hydrostatic_bulk_modulus_GPa": 53.6}, "structure": {"cell": {"a": 6.746, "b": 15.853, "c": 6.839}, "sites": [["Sr", "8e", 0.25, 0.0085, 0.25], ["Sr", "8f", 0, 0.1749, 0.9674], ["P", "8f", 0, 0.1351, 0.5099], ["O", "4a", 0, 0, 0]], "relaxed_in": "r²SCAN+rVV10", "starting_structure": "a calculated one from the Alexandria database"}, "ground_state": {"method": "r²SCAN+rVV10", "program": "dft", "energy_above_hull_meV_per_atom": 0, "band_gap_eV": 1.61, "magnetic_order": "none"}, "notes_on_the_results": {"notes": ["With 2% less and more volume (steps of 0.02 in ln V), and the shape and atoms relaxed, the pressure changes by +1.12 and −1.03 GPa, which is a bulk modulus of 53.6 GPa. Each 1% of volume changes a by 0.28%, b by 0.27% and c by 0.45%.", "The r²SCAN+rVV10 gap changes by −51 meV when squeezed and by +45 meV when stretched, so dE/d ln V is 2.38 eV and dE/dP is −44.4 meV per GPa.", "The least direct gap changes by −46 meV when squeezed and by +43 meV when stretched, so its dE/d ln V is 2.23 eV and its dE/dP is −41.5 meV per GPa."]}, "run_times": {"this_property": ["r²SCAN+rVV10 relaxation in a fixed cell, 8 runs (14 atoms, 120 k-points): from 8 s to 15 s (both of those: 4 steps) on 16 vCPUs (AMD EPYC), summing to 91 s.", "r²SCAN+rVV10 single point with band energies, 3 runs (14 atoms, 36 k-points, bands at 52 k-points): 10 to 11 s each on 16 vCPUs (AMD EPYC), summing to 31 s.", "Together these used 33 vCPU-minutes."]}}